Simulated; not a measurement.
{"formula": "Rb3Pu(PO4)2", "space_group": "C2/m", "property": "refractive index and optical absorption", "method": {"name": "r²SCAN by independent particles, moved to HSE06's gap, without excitons, local fields, phonons or spin–orbit coupling", "program": "dft", "known_error": "We have no test on magnets, and in our tests on 54 other crystals with direct gaps over 1.2 eV, it missed the refractive index measured below the gap by 3% on average."}, "notes": ["Spin–orbit coupling, which is left out, splits a partly filled f shell, and may change the gap and this spectrum markedly.", "The onsets share the error of HSE06's gap. We have no test on such magnets, and in our tests on four magnetic dioxides of actinides HSE06 missed the measured gap by 0.3 eV on average.", "Coordinates of k are in the reciprocal axes of the conventional cell.", "The remaining notes are on the crystal's structure and ground state.", "A partly filled 5f shell has several states in r²SCAN, and a calculation can end in one that is up to 0.1 eV per atom above the lowest, with another gap and another ranking of the magnetic orders. An order of the 5f electrons can distort a crystal far more here than it really does: in our tests it strained a cubic one by 3.5%.", "r²SCAN puts the filled 5f levels of plutonium too high and the empty ones too low, so the real gap may be much wider than r²SCAN's, as it was by 1.5 to 2 eV in our tests of three dioxides.", "With spin–orbit coupling a gap in r²SCAN is usually too narrow, so it needn't be nearer the real one than the gap without.", "r²SCAN can choose the wrong magnetic order, or give one to a crystal that really has none."], "caution": "Some of these results are doubtful; see the notes after them.", "structure": {"cell": {"a": 9.985, "b": 5.747, "c": 8.229, "beta": 91.15}, "sites": [["Rb", "2a", 0, 0, 0], ["Rb", "4i", 0.3138, 0, 0.2376], ["Pu", "2c", 0, 0, 0.5], ["P", "4i", 0.3454, 0, 0.7259], ["O", "4i", 0.2194, 0, 0.6126], ["O", "4i", 0.3045, 0, 0.9025], ["O", "8j", 0.0685, 0.2806, 0.3107]], "relaxed_in": "r²SCAN", "starting_structure": "a calculated one from the Alexandria database"}, "values": {"refractive_index_at_long_wavelengths": 1.6, "electronic_permittivity": 2.57, "refractive_index_at_589_nm": 1.62, "refractive_index_at_589_nm_by_polarisation": {"at 15° from c": 1.61, "along b": 1.62, "at 14° from a": 1.62}, "birefringence_at_long_wavelengths": 0.016, "birefringence_at_589_nm": 0.018, "abbe_number": 69, "onset_of_direct_absorption_at_1_per_μm_eV": 4.16, "onset_above_band_gap_eV": 0.3, "onset_of_direct_absorption_at_10_per_μm_eV": 6.4, "direct_absorption_at_589_nm_per_μm": 0, "efficiency_of_an_ideal_solar_cell_0.5_μm_thick_by_direct_absorption_percent": 0.0}, "ground_state": {"method": "r²SCAN", "program": "dft", "energy_above_hull_meV_per_atom": 0, "magnetic_order": "ferromagnetic", "kind_of_order_is_decided_in_this_method": false}, "notes_on_the_results": {"notes": ["Every transition is moved up by 2.60 eV, which makes the least direct gap 3.86 eV, as in HSE06. That is also its band gap.", "The transition across r²SCAN's least direct gap, at the zone-boundary point k = (0.5, 0.5, −0.5), is forbidden or nearly so: its Kane energy 2|p|²/m is under 0.01 eV. No transition at that point up to 3.0 eV higher has a mean Kane energy of 1 eV.", "Some polarisation reaches 1 per μm at 4.14 eV, but from 4.26 to 6.00 eV none does, and only at 6.21 eV do they all. The first polarisation lies along b and the last along b, 0° apart. In between, the strongest absorption falls back to 0.00 per μm, at 5.04 eV.", "Up to 11 eV, the mean ε₂, smoothed by 0.1 eV, has a peak of 1.0 at 6.9 eV.", "The shift exceeds the gap that it corrects, so the strength of the absorption near the edge is uncertain. Where that absorption is strong, the index is uncertain too, even at long wavelengths. In a magnet one shift for all transitions is crude, and those within an ion's own shell, which colour many such crystals, are missing. With Pu, spin–orbit coupling could lower the edge by anything from almost nothing to about 1.2 eV, and no value from this spectrum is corrected for that. If p, d or f levels of Pu form a band edge, spin–orbit coupling mixes them, which can brighten a weak or forbidden transition, though not one that parity forbids, and can shrink the spread between polarisations. r²SCAN misplaces the f levels of Pu, so the transitions from or to them are unreliable.", "A weaker band lies below the main absorption, and the onset at 1 per μm may be either's.", "The remaining notes are on the crystal's structure and ground state.", "The crystal's relaxation moved far from the starting structure.", "The crystal's relaxation began in space group P-3m1 with 14 atoms in the primitive cell, and didn't keep that symmetry.", "The ground state's moments on plutonium are the spins alone, without the orbital moments that spin–orbit coupling brings. The real moments on plutonium, and their order, may be quite different, or they may vanish.", "The magnetic order is undecided, since the lowest states are too close to rank with confidence."]}, "run_times": {"this_property": ["HSE06 single point with band energies, 2 runs (14 atoms, 36 k-points, bands at 3 k-points, spin-polarised): 2.2 to 2.4 min each on 16 vCPUs.", "PBEsol+U single point, 2 runs (14 atoms, 16 k-points, spin-polarised): 12 to 18 s each on 4 vCPUs (Intel Xeon).", "PBEsol+U search for the lowest filling of the orbitals (14 atoms, 16 k-points, spin-polarised, light settings): 32 s on 4 vCPUs (Intel Xeon).", "r²SCAN single point with independent-particle optics, 2 runs (14 atoms, 180 k-points, spin-polarised): 47 s (1 k-point for the optics, 32 empty bands) and 7.8 min (60 empty bands, k·p interpolation between the k-points) on 16 vCPUs (Intel Xeon).", "Together these used 3.6 vCPU-hours."]}}